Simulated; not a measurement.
{"formula": "La2Pd4GeSi3", "space_group": "P-4m2", "property": "Bader charges", "method": {"name": "r²SCAN, with Bader's analysis of the density", "program": "our DFT code", "known_error": "In our tests on over 100 crystals, our DFT code's and VASP's mean charges of an element differed by 0.01 e in the median, and by about 0.3 e at most, in perchlorates, where our DFT code's match a calculation with all the electrons."}, "notes": ["Sites are numbered by element in the order of the structure's list, and are given only where an element's atoms differ by 0.05 e or more.", "A Bader charge is not an oxidation state: in a salt it's usually smaller, and in an alloy it also counts how the atoms share the space.", "Our own script averages the atoms' charges, and gives any maximum of the density on a bond between two like atoms of a non-metal or metalloid to those atoms.", "Electrons between the atoms, as in an electride, count as an atom's unless the density has a maximum there."], "structure": {"cell": {"a": 4.334, "c": 9.934}, "sites": [["La", "2g", 0, 0.5, 0.2543], ["Pd", "1a", 0, 0, 0], ["Pd", "1b", 0.5, 0.5, 0], ["Pd", "2g", 0, 0.5, 0.6273], ["Ge", "1c", 0.5, 0.5, 0.5], ["Si", "1d", 0, 0, 0.5], ["Si", "2g", 0, 0.5, 0.8754]], "relaxed_in": "r²SCAN", "starting_structure": "a calculated one from the Alexandria database"}, "values": {"mean_charges_e": {"La": 1.6, "Pd": -0.9, "Ge": -0.01, "Si": 0.14}, "charges_of_unlike_sites_e": {"Pd1": -0.8, "Pd2": -0.8, "Pd3": -1.01}, "mean_basin_volumes_Å3": {"La": 20.9, "Pd": 20.1, "Ge": 16.7, "Si": 16.0}}, "ground_state": {"method": "r²SCAN", "program": "our DFT code", "energy_above_hull_meV_per_atom": 23, "magnetic_order": "none"}, "run_times": {"this_property": ["Our DFT code, r²SCAN single point with Bader charges (10 atoms, 486 k-points): 41 s on 4 vCPUs (AMD EPYC)."]}}